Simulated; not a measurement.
{"formula": "MnCO3", "space_group": "P2/c", "property": "magnetic ordering temperature, exchange couplings and magnons", "method": {"name": "r²SCAN+U (U = 1.7 eV on Mn) fit to collinear orders' energies, with a classical Monte Carlo", "program": "The DFT code and UppASD 6.0.2", "known_error": "On oxides and fluorides with a U it was mostly too low, and came within a quarter of the measured ordering temperature for 7 of 9 in our first test but only 1 of 11 in a second, where it gave 0.1 to 2 times the measured one, and it was far too high for a ferromagnetic iodide."}, "notes": ["The couplings are from the energies of collinear orders, with the relaxed crystal held. 21 runs were made, in cells of up to 20 atoms. The k-meshes have 40 to 90 points.", "The magnons are from linear spin-wave theory without anisotropy.", "The Curie–Weiss temperature is much rougher than an ordering temperature, and can have the wrong sign where couplings compete.", "A coupling's neighbours are the number of such pairs that an atom of its first site has, on average.", "With the same couplings, quantum spins S would have mean-field and Curie–Weiss temperatures (S + 1)/S times as large as these classical ones.", "With a U the couplings and magnons may still be too strong. Classical spins order too low, which can hide that in the temperature.", "The remaining notes are on the crystal's structure and ground state.", "A real form can lie above another if it is made at high pressure or temperature. DFT can also misrank two forms, as r²SCAN puts rutile above anatase, and hcp Co above bcc.", "In our tests on oxides of divalent Mn or Ni, the gap in r²SCAN with a U was mostly too narrow, by up to 1.8 eV.", "r²SCAN+U can choose the wrong magnetic order, or give one to a crystal that really has none."], "values": {"neel_temperature_K": 26, "mean_field_temperature_K": 34, "curie_weiss_temperature_K": -28, "model_keeps_the_order": true, "magnon_bandwidth_meV": 4.4, "fastest_magnon_speed_km_per_s": 1.8, "slowest_magnon_speed_km_per_s": 0.97, "mean_spins_with_what_they_induce_μB": {"Mn": 5.0}, "chief_couplings": [{"pair": "Mn–Mn", "distance_Å": 3.54, "neighbours": 2, "spins": "parallel", "J_meV": 0.76}, {"pair": "Mn–Mn", "distance_Å": 3.81, "neighbours": 2, "spins": "opposed", "J_meV": -1.79}, {"pair": "Mn–Mn", "distance_Å": 4.29, "neighbours": 2, "spins": "parallel", "J_meV": -0.39}, {"pair": "Mn–Mn", "distance_Å": 4.54, "neighbours": 2, "spins": "opposed", "J_meV": -0.47}, {"pair": "Mn–Mn", "distance_Å": 4.8, "neighbours": 2, "spins": "parallel", "J_meV": -0.03}, {"pair": "Mn–Mn", "distance_Å": 5.14, "neighbours": 2, "spins": "opposed", "J_meV": -0.95}, {"pair": "Mn–Mn", "distance_Å": 6.11, "neighbours": 2, "spins": "parallel", "J_meV": 0.01}, {"pair": "Mn–Mn", "distance_Å": 6.13, "neighbours": 4, "spins": "opposed", "J_meV": -0.17}, {"pair": "Mn–Mn", "distance_Å": 6.24, "neighbours": 2, "spins": "opposed", "J_meV": -0.47}]}, "measured": ["Measured on MnCO3 (R-3c): Curie-Weiss temperature -64.5 K.", "Measured on MnCO3 (R-3c): Curie-Weiss temperature -40 K.", "Measured on MnCO3 (R-3c): Néel temperature 32.5 K.", "Measured on MnCO3 (calcite, R-3c): Néel temperature 32 K (approximate)."], "structure": {"cell": {"a": 3.81, "b": 4.796, "c": 6.105, "beta": 106.09}, "sites": [["Mn", "2e", 0, 0.1864, 0.25], ["C", "2f", 0.5, 0.6859, 0.25], ["O", "2f", 0.5, 0.4174, 0.25], ["O", "4g", 0.2365, 0.1789, 0.6158]], "relaxed_in": "r²SCAN+U (U = 1.7 eV on Mn)", "starting_structure": "a calculated one from the Materials Project"}, "ground_state": {"method": "r²SCAN+U", "program": "dft", "energy_above_hull_meV_per_atom": 35, "magnetic_order": "antiferromagnetic"}, "notes_on_the_results": {"notes": ["They are fitted to E = −Σ J e·e over pairs of unit vectors, so a positive J favours parallel spins. There are 9 couplings, out to 6.2 Å, which take in those of longer bonds. The fit has no separate term for one bond within that reach. The fit misses the energies by 0.01 meV per spin, where those energies span 8.0 meV per spin.", "All of one atom's couplings add up to: Mn +8.72 meV. In such a sum each counts as positive where it favours this order. In the model, parallel spins lie 8.0 meV per spin above this order, with the structure held.", "In the model this order is stable against every small turn, so no spiral, canting or other order lies lower.", "The remaining notes are on the crystal's structure and ground state.", "The crystal's relaxation began in space group P-1 with 10 atoms in the primitive cell, and ended within 0.03 Å of the higher symmetry of space group P2/c.", "The crystal lies 35 meV per atom above another structure of this formula, a measured one (COD 2101387) in space group R-3c."]}, "run_times": {"this_property": ["r²SCAN+U single point, 16 runs (20 atoms, spin-polarised): from 5 s to 13 s (both of those: 48 k-points) on 16 vCPUs, summing to 2.2 min.", "r²SCAN+U single point, 5 runs (spin-polarised): from 10 s (10 atoms, 90 k-points) to 28 s (20 atoms, 48 k-points) on 4 vCPUs (AMD EPYC), summing to 76 s.", "UppASD, classical Heisenberg Monte Carlo temperature scan with the model's ground state and spin waves (4 spins and 40 couplings per cell, supercells of some thousands of spins): 15 s on 16 vCPUs (Intel Xeon).", "Together these used 44 vCPU-minutes."]}}